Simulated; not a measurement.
{"formula": "BiPtTe", "space_group": "Pmn2_1", "property": "Bader charges", "method": {"name": "r²SCAN+rVV10, with Bader's analysis of the density", "program": "our DFT code", "known_error": "In our tests on over 100 crystals, our DFT code's and VASP's mean charges of an element differed by 0.01 e in the median, and by about 0.3 e at most, in perchlorates, where our DFT code's match a calculation with all the electrons."}, "notes": ["A Bader charge is not an oxidation state: in a salt it's usually smaller, and in an alloy it also counts how the atoms share the space.", "Our own script averages the atoms' charges, and gives any maximum of the density on a bond between two like atoms of a non-metal or metalloid to those atoms.", "Electrons between the atoms, as in an electride, count as an atom's unless the density has a maximum there.", "The values leave out spin–orbit coupling."], "structure": {"cell": {"a": 4.226, "b": 5.54, "c": 6.677}, "sites": [["Bi", "2a", 0, 0.0267, 0], ["Pt", "2a", 0, 0.2582, 0.3679], ["Te", "2a", 0, 0.4678, 0.7334]], "relaxed_in": "r²SCAN+rVV10", "starting_structure": "a calculated one from the Alexandria database"}, "values": {"mean_charges_e": {"Bi": 0.64, "Pt": -0.66, "Te": 0.02}, "mean_basin_volumes_Å3": {"Bi": 26.3, "Pt": 23.2, "Te": 28.7}}, "ground_state": {"method": "r²SCAN+rVV10", "program": "our DFT code", "energy_above_hull_meV_per_atom": 15, "magnetic_order": "none"}, "notes_on_the_results": {"notes": ["The remaining notes are on the crystal's structure and ground state.", "The crystal lies 15 meV per atom above another structure of this formula, one from the Materials Project in space group P2_13."]}, "run_times": {"this_property": ["Our DFT code, r²SCAN+rVV10 single point with Bader charges (6 atoms, 588 k-points): 48 s on 4 vCPUs (Intel Xeon)."]}}